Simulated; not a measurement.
{"material": "amorphous Si₅₃Zn₃₆Zr₁₁ oxide", "family": "silicate glasses and oxynitrides", "design": {"base": "Si", "second": "Zn", "second_percent": 36, "third": "Zr", "third_percent": 11, "fourth": null, "fourth_percent": 0, "nitrogen": 0}, "nominal_atomic_percent": {"O": 62.12, "Si": 20.08, "Zn": 13.64, "Zr": 4.17}, "method": "One cell of this glass, which learned potentials quenched from the melt and DFT then relaxed. One cell's values scatter about the glass's. Springs kept the hot anions from pairing. So fast a quench leaves more disorder than a real glass has, and the composition may really crystallise or unmix. VASP then calculated the cells in r²SCAN+rVV10 at one k-point, without spin. A cell counts as relaxed if no force is over 0.15 eV/Å. A learned potential proposes how the ions follow a strain or a field, and directions in which it slides are pinned. That can leave one cell's modulus a fifth too high. The moduli are Voigt's averages, an upper bound. Neighbours are counted within 1.32 times the cation's usual distance to its three nearest anions, and their means are over the cations. The mean bond length averages each kind of bond's median. The formation energy is from the elements' crystals and molecules, whose runs had their own cutoff and k-meshes, with no correction. The electrons' responses are plain r²SCAN's. The spectrum is of independent electrons on a finer mesh, with the empty bands raised by HSE06's shift. Tauc's line is fitted where α is 30,000 to 200,000 per cm, and no gap is given where it ends well below the cells' lowest transitions. The index is at 633 nm, from ε∞ in a finite field, with that spectrum's dispersion.", "check_against_measurements": {"summary": "Against measurements on dense films and bulk glasses of oxides and oxynitrides, this method's mean error, and its root-mean-square error in a change, were: density 1% low and 5% (45 cases); Young's modulus 18% low and 21% (29 cases); index 1% high and 3% (34 cases); dielectric constant κ 3% low and 37% (76 cases); Tauc gap 13% low and 23% (31 cases, and 1 with no value). Over amorphous materials of all sorts, they were 1% high and 2% for 50 bond lengths, and 1% high and 13% for 53 coordination numbers. No formation energy or thermal conductivity was compared.", "properties": {"density": {"bar": "met", "least_change_taken_as_resolved": "12%"}, "Young's modulus": {"bar": "missed, with an error in a change of 21% (23% among films), against a bar of 11% and 64% for predicting no change", "least_change_taken_as_resolved": "26%"}, "refractive index": {"bar": "missed, with an error in a change of 4.1% among films, against a bar of 3.5% and 19% for predicting no change", "least_change_taken_as_resolved": "7%"}, "dielectric constant κ": {"bar": "missed, with an error in a change of 37% (45% among films), against a bar of 15% and 90% for predicting no change", "least_change_taken_as_resolved": "57%"}, "Tauc gap": {"bar": "missed, with an error in a change of 23%, against a bar of 9% and 39% for predicting no change", "least_change_taken_as_resolved": "26%"}, "mean bond length": {"bar": "missed, with an error in a change of 2.7% among films, against a bar of 2% and 22% for predicting no change", "least_change_taken_as_resolved": "4%"}, "mean coordination number": {"bar": "missed, with an error in a change of 13% (15% among films), against a bar of 10% and 69% for predicting no change", "least_change_taken_as_resolved": "17%"}}}, "atoms_in_the_cell": {"O": 62, "Si": 20, "Zn": 14, "Zr": 4}, "density_g_per_cm3": 3.471, "youngs_modulus_gpa": 75.869, "mean_coordination": 4.184, "mean_bond_length_angstrom": 1.815, "formation_energy_ev_per_atom": -2.622, "static_dielectric_constant": 7.781, "refractive_index": 1.67, "tauc_gap_ev": 4.994, "bulk_modulus_gpa": 60.281, "shear_modulus_gpa": 29.401, "electronic_dielectric_constant": 2.737, "hse06_gap_between_levels_at_gamma_ev": 4.989, "failures": [], "structure_from_the_learned_potential": {"cubic_cell_side_angstrom": 11.097, "positions_angstrom": {"O": [[6.1, 6.457, 2.985], [5.797, 1.978, 8.95], [9.199, 7.14, 3.993], [3.112, 4.019, 10.921], [4.332, 4.484, 2.311], [6.1, 8.301, 0.335], [1.288, 1.576, 9.79], [10.316, 3.02, 9.338], [3.356, 6.471, 1.035], [1.903, 4.379, 2.394], [1.287, 0.918, 6.535], [5.155, 0.623, 6.106], [7.026, 1.241, 1.679], [2.197, 8.315, 5.298], [6.611, 2.776, 3.943], [9.119, 9.505, 2.808], [4.118, 6.573, 6.073], [9.606, 7.637, 1.328], [3.862, 8.802, 7.331], [5.03, 0.431, 3.2], [5.064, 10.778, 0.643], [7.368, 5.826, 5.906], [7.592, 3.96, 1.788], [4.845, 8.654, 4.855], [4.626, 2.181, 1.134], [9.67, 7.535, 7.025], [10.493, 4.406, 2.62], [7.484, 10.253, 10.831], [9.732, 5.555, 9.495], [7.403, 9.124, 4.878], [10.356, 10.504, 8.385], [0.439, 8.084, 3.2], [5.596, 4.518, 0.104], [7.675, 0.375, 4.025], [0.708, 7.571, 9.605], [10.357, 4.571, 7.189], [3.184, 2.311, 7.752], [9.197, 2.147, 3.075], [3.518, 5.876, 8.621], [8.294, 1.277, 9.005], [0.168, 2.579, 4.622], [2.696, 6.562, 3.534], [7.82, 10.314, 7.548], [1.171, 4.756, 9.126], [9.429, 1.289, 6.744], [3.28, 8.205, 9.954], [5.255, 4.6, 7.138], [7.545, 3.565, 7.617], [7.687, 3.319, 10.3], [10.142, 0.95, 0.03], [0.393, 3.094, 0.615], [8.784, 7.885, 9.742], [2.559, 4.557, 6.518], [9.791, 10.163, 5.205], [5.248, 9.863, 9.299], [9.196, 4.128, 4.844], [7.199, 6.007, 8.472], [0.504, 6.256, 5.064], [0.744, 5.727, 0.598], [7.732, 5.884, 11.028], [3.24, 2.494, 4.584], [2.974, 10.699, 8.714]], "Si": [[7.285, 2.549, 8.939], [5.933, 9.79, 10.792], [8.31, 6.351, 9.582], [11.038, 2.098, 10.524], [3.787, 5.373, 7.12], [7.2, 4.394, 0.331], [10.733, 4.48, 8.77], [4.352, 3.735, 0.793], [0.569, 4.401, 1.497], [3.735, 9.259, 8.88], [8.548, 10.109, 4.203], [7.635, 1.782, 3.149], [3.718, 8.121, 5.875], [3.032, 5.524, 2.353], [6.792, 5.057, 7.209], [8.99, 0.232, 7.913], [10.101, 3.324, 3.755], [9.926, 8.045, 2.867], [1.43, 7.301, 4.27], [5.362, 0.857, 1.697]], "Zn": [[1.108, 0.287, 8.349], [10.443, 8.51, 8.593], [4.968, 1.924, 4.573], [5.656, 10.379, 4.776], [8.478, 8.898, 6.581], [10.85, 0.598, 5.523], [9.238, 3.113, 6.528], [6.434, 7.381, 4.577], [2.419, 3.145, 9.351], [8.341, 0.8, 0.101], [8.143, 8.524, 0.436], [6.422, 4.612, 3.179], [5.218, 7.027, 1.395], [10.622, 6.996, 10.981]], "Zr": [[1.961, 2.752, 5.879], [2.317, 6.369, 10.139], [4.479, 0.891, 7.914], [9.719, 6.079, 5.636]]}}, "structure_relaxed_by_dft": {"cubic_cell_side_angstrom": 11.067, "positions_angstrom": {"O": [[6.094, 6.45, 2.981], [5.774, 1.979, 8.952], [9.162, 7.115, 3.983], [3.096, 4.027, 10.903], [4.329, 4.471, 2.314], [6.093, 8.27, 0.321], [1.308, 1.578, 9.783], [10.299, 2.997, 9.298], [3.355, 6.454, 1.037], [1.896, 4.366, 2.397], [1.303, 0.92, 6.522], [5.147, 0.64, 6.093], [6.993, 1.243, 1.672], [2.172, 8.297, 5.3], [6.602, 2.781, 3.948], [9.084, 9.478, 2.789], [4.113, 6.56, 6.062], [9.575, 7.594, 1.324], [3.852, 8.792, 7.311], [5.012, 0.431, 3.203], [5.045, 10.737, 0.643], [7.34, 5.81, 5.883], [7.589, 3.94, 1.799], [4.819, 8.642, 4.831], [4.593, 2.166, 1.123], [9.625, 7.478, 7.019], [10.456, 4.429, 2.617], [7.473, 10.238, 10.805], [9.696, 5.533, 9.437], [7.379, 9.1, 4.87], [10.334, 10.469, 8.359], [0.435, 8.063, 3.186], [5.591, 4.494, 0.104], [7.662, 0.38, 4.014], [0.722, 7.55, 9.557], [10.35, 4.527, 7.141], [3.184, 2.33, 7.722], [9.179, 2.137, 3.038], [3.533, 5.856, 8.611], [8.275, 1.268, 8.969], [0.165, 2.58, 4.594], [2.692, 6.551, 3.533], [7.786, 10.268, 7.53], [1.171, 4.749, 9.104], [9.401, 1.259, 6.698], [3.286, 8.182, 9.946], [5.233, 4.565, 7.102], [7.529, 3.559, 7.603], [7.685, 3.291, 10.291], [10.119, 0.933, 0.028], [0.366, 3.101, 0.619], [8.763, 7.87, 9.709], [2.529, 4.566, 6.508], [9.785, 10.104, 5.182], [5.238, 9.848, 9.268], [9.139, 4.106, 4.817], [7.151, 5.994, 8.455], [0.499, 6.223, 5.044], [0.749, 5.734, 0.604], [7.724, 5.865, 11.002], [3.228, 2.519, 4.564], [2.951, 10.673, 8.704]], "Si": [[7.268, 2.539, 8.922], [5.924, 9.762, 10.759], [8.282, 6.338, 9.548], [11.015, 2.088, 10.501], [3.776, 5.356, 7.106], [7.194, 4.378, 0.339], [10.707, 4.462, 8.729], [4.34, 3.726, 0.797], [0.564, 4.406, 1.496], [3.724, 9.238, 8.863], [8.527, 10.081, 4.194], [7.613, 1.787, 3.135], [3.702, 8.107, 5.857], [3.029, 5.509, 2.356], [6.765, 5.039, 7.189], [8.963, 0.215, 7.882], [10.065, 3.319, 3.727], [9.892, 8.016, 2.856], [1.421, 7.282, 4.259], [5.331, 0.85, 1.695]], "Zn": [[1.102, 0.294, 8.34], [10.428, 8.484, 8.556], [4.954, 1.941, 4.577], [5.642, 10.363, 4.769], [8.425, 8.833, 6.578], [10.848, 0.562, 5.499], [9.198, 3.077, 6.489], [6.41, 7.361, 4.58], [2.424, 3.154, 9.324], [8.313, 0.823, 0.111], [8.129, 8.506, 0.444], [6.452, 4.62, 3.202], [5.213, 7.002, 1.386], [10.599, 7.001, 10.938]], "Zr": [[1.934, 2.768, 5.854], [2.323, 6.352, 10.122], [4.459, 0.893, 7.897], [9.688, 6.043, 5.617]]}}, "run_times": ["melt and quench on the learned potential PET-MAD-S 1.6 (with VASP's single points, to correct its pressure), 6 runs (98 to 101 atoms): 6,287 to 7,680 s each on 4 vCPUs (AMD EPYC).", "r²SCAN+rVV10 relaxation in VASP, 6 runs (98 to 101 atoms): 493 to 2,984 s each on 16 vCPUs (AMD EPYC, Intel Xeon).", "r²SCAN response to a field in VASP, 4 runs (98 to 100 atoms): 1,635 to 2,192 s each on 16 vCPUs (AMD EPYC).", "r²SCAN+rVV10 force constants in VASP, 4 runs (98 to 100 atoms): 1,122 to 2,279 s each on 16 vCPUs (AMD EPYC, Intel Xeon).", "r²SCAN+rVV10 elastic constants in VASP, 6 runs (98 to 101 atoms): 1,649 to 3,180 s each on 16 vCPUs (AMD EPYC, Intel Xeon).", "HSE06 levels in VASP, 4 runs (98 to 100 atoms): 126 to 247 s each on 16 vCPUs (AMD EPYC, Intel Xeon).", "r²SCAN optical spectrum in VASP, 4 runs (98 to 100 atoms): 608 to 744 s each on 16 vCPUs (AMD EPYC)."]}